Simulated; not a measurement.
{"formula": "Y6SiP2S3", "space_group": "C2/m", "property": "orbital make-up of the electronic states", "method": {"name": "r²SCAN, with Löwdin's projections of the states", "program": "our DFT code", "known_error": "In our tests on 61 crystals, our DFT code and VASP agreed within 0.05 eV on a centre and 1 point on a share nine times in ten, but another choice of orbitals often changes a share by 10 to 60% of itself, and typically moves a centre by 0.1 eV, or by 0.3 for an early metal's d and 0.7 for a metal's p."}, "notes": ["Our DFT code projects the states on free atoms' orbitals, made orthogonal by Löwdin's method, and our own script averages over energy, so counts and shares are approximate.", "A shell's centre is the mean energy of the middle 80% of its filled states, over all its element's atoms, and its marks are the means around their 10% and 90% points. Its count includes its share of the bonds, so a formally empty shell has one too.", "Energies are from the Fermi level, and states are counted down to −17 eV. A shell may have gaps between its marks, so its centre is a mean and needn't be a level. Weight in a distant band can pull a mark far out, and the centre too.", "Densities of states are of both spins, and are converged to about 5%, except beside narrow peaks and in dips. Those at the Fermi level are averaged over about 0.1 eV, so beside a steep edge they take in its tail.", "The rest of the states lies in shells that aren't named, such as most elements' outer s, or in no orbital, as between the atoms. Most metals' empty p shells aren't projected on, so their neighbours' counts and shares take in part of that weight.", "The d shell of Y is wide enough to take in part of the neighbours' states, so its weight in the filled states and at the Fermi level can be too high."], "structure": {"cell": {"a": 17.414, "b": 3.991, "c": 7.991, "beta": 103.23}, "sites": [["Y", "4i", 0.165, 0, 0.0877], ["Y", "4i", 0.1689, 0, 0.5785], ["Y", "4i", 0.4986, 0, 0.7527], ["Si", "2a", 0, 0, 0], ["P", "4i", 0.3326, 0, 0.6651], ["S", "2c", 0, 0, 0.5], ["S", "4i", 0.3323, 0, 0.1679]], "relaxed_in": "r²SCAN", "starting_structure": "a calculated one from the Alexandria database"}, "values": {"filled_shells": {"Y 4d": {"electrons_per_atom": 2.0, "centre_eV": null, "lower_mark_eV": null, "upper_mark_eV": -0.7}, "Si 3p": {"electrons_per_atom": 3.2, "centre_eV": -1.84, "lower_mark_eV": -3.4, "upper_mark_eV": -1.1}, "P 3p": {"electrons_per_atom": 4.0, "centre_eV": -3.25, "lower_mark_eV": -4.4, "upper_mark_eV": -2.4}, "S 3p": {"electrons_per_atom": 4.7, "centre_eV": -5.0, "lower_mark_eV": -5.8, "upper_mark_eV": -3.8}}, "states_at_the_fermi_level_per_eV_per_atom": 0.25, "mean_states_per_eV_per_atom_in_ranges_from_the_fermi_level": {"−1.5 to 0 eV": 0.18, "−0.3 to 0 eV": 0.23, "0 to 0.3 eV": 0.29, "0 to 1.5 eV": 0.42}, "shares_at_the_fermi_level_percent": {"Y 4d": 80, "S 3p": 6, "Si 3p": 4, "P 3p": 4, "the rest": 6}, "states_at_the_fermi_level_per_eV_per_atom_of_its_element": {"Y 4d": 0.4, "Si 3p": 0.13, "P 3p": 0.066, "S 3p": 0.057}}, "ground_state": {"method": "r²SCAN", "program": "our DFT code", "energy_above_hull_meV_per_atom": 12, "magnetic_order": "none"}, "notes_on_the_results": {"notes": ["Part of Y 4d lies far down, among the s bands, which pull its lower mark down to −9.6 eV, and can pull its centre too, which comes out at −3.61 eV, so neither is given as a value.", "Within 1.5 eV of the Fermi level the density of states, per eV and atom and averaged over about 0.1 eV, is highest (0.64) at the upper end of that range. Within 1.5 eV of the Fermi level it is lowest (0.12) at −0.80 eV."]}, "run_times": {"this_property": ["Our DFT code, r²SCAN single point with density of states (12 atoms, 405 k-points, 2,601-point k-mesh for the density of states): 72 s on 16 vCPUs (AMD EPYC)."]}}